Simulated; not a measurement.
{"formula": "Na3Cd3ReO8", "space_group": "R-3m", "property": "refractive index and optical absorption", "method": {"name": "r²SCAN by independent particles, moved to HSE06's gap, without excitons, local fields, phonons or spin–orbit coupling", "program": "dft", "known_error": "In our tests on 54 crystals with direct gaps over 1.2 eV, it missed the refractive index measured below the gap by 3% on average, while Abbe numbers were about a quarter too high, and absorption near the edge was often only half the measured."}, "notes": ["If p, d or f levels of Re form a band edge, spin–orbit coupling mixes them, which can brighten a weak or forbidden transition, though not one that parity forbids, and can shrink the spread between polarisations.", "The onsets share the error of HSE06's gap. In our tests on 25 oxides of early transition metals to which it gave 2 to 4 eV, HSE06 missed the measured gap, mostly an edge of absorption, by 0.4 eV on average, and was usually too wide.", "Coordinates of k are in the reciprocal axes of the conventional cell.", "The remaining notes are on the crystal's structure and ground state.", "The gap of an oxide of Zn, Cd, In or tetravalent Sn in r²SCAN is often half the real one."], "caution": "Some of these results are doubtful; see the notes after them.", "structure": {"cell": {"a": 6.673, "c": 16.005}, "sites": [["Na", "9d", 0.5, 0, 0.5], ["Cd", "9e", 0.5, 0, 0], ["Re", "3a", 0, 0, 0], ["O", "6c", 0, 0, 0.267], ["O", "18h", 0.1333, 0.8667, 0.0682]], "relaxed_in": "r²SCAN", "starting_structure": "a calculated one from the Alexandria database"}, "values": {"refractive_index_at_long_wavelengths": 2.16, "electronic_permittivity": 4.67, "refractive_index_at_589_nm": 2.34, "refractive_index_at_589_nm_by_polarisation": {"across c": 2.47, "along c": 2.06}, "birefringence_at_long_wavelengths": 0.282, "birefringence_at_589_nm": 0.409, "abbe_number": 7.0, "onset_of_direct_absorption_at_1_per_μm_eV": 2.99, "onset_above_band_gap_eV": 0.15, "onset_of_direct_absorption_at_10_per_μm_eV": 3.25, "direct_absorption_at_589_nm_per_μm": 0, "efficiency_of_an_ideal_solar_cell_0.5_μm_thick_by_direct_absorption_percent": 4.5}, "ground_state": {"method": "r²SCAN", "program": "dft", "energy_above_hull_meV_per_atom": 63, "magnetic_order": "none"}, "notes_on_the_results": {"notes": ["Every transition is moved up by 0.83 eV, which makes the least direct gap 2.91 eV, as in HSE06. The band gap in HSE06 is 2.84 eV, and without phonons nothing is absorbed between the two.", "The transition across r²SCAN's least direct gap, at the zone-boundary point k = (0, 0.5, 1), is weak: its Kane energy 2|p|²/m is 0.07 eV, as a mean over polarisations (0.11 across c and 0.00 along c). The first transition at that point whose mean Kane energy is 1 eV or more lies 0.51 eV higher.", "Some polarisation reaches 1 per μm at 2.96 eV, and at 3.12 eV all of them do, a spread of 0.15 eV. By axis, it is first reached at 2.96 eV across c and 3.12 eV along c.", "Up to 10 eV, the mean ε₂, smoothed by 0.1 eV, has peaks of 10 at 3.5 eV, 4.9 at 4.6 eV, 3.2 at 5.6 eV and 2.8 at 6.5 eV.", "Sunlight (AM1.5G) offers 2.8 mA/cm² above the band gap of 2.84 eV, of which a film 500 nm thick on a mirror, with no reflection at its front, absorbs 1.9 by direct transitions. With only the radiative loss of a perfect absorber with that gap, a film's efficiency would be 4.5%.", "Spin–orbit coupling, which is left out, narrows the least direct gap by 0.06 eV, and may move the onsets by as much."]}, "run_times": {"this_property": ["HSE06 single point with band energies (15 atoms, 50 k-points, bands at 3 k-points): 33 s on 16 vCPUs (Intel Xeon).", "r²SCAN single point with independent-particle optics (15 atoms, 108 k-points, 125 bands, k·p interpolation between the k-points): 55 s on 4 vCPUs (Intel Xeon).", "r²SCAN single point with independent-particle optics (15 atoms, 108 k-points, 1 k-point for the optics, 27 empty bands): 18 s on 4 vCPUs (Intel Xeon).", "Together these used 14 vCPU-minutes."]}}